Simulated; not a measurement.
{"property": "how strain changes a point defect's energies", "host": "orthorhombic NiSi", "formula": "NiSi", "defect": "P on a site of Si", "symbol": "P_Si", "method": "Plane-wave PAW DFT, in a supercell of 96 sites with 4×4×4 k-points, Methfessel–Paxton smearing of 0.2 eV and the defect's own symmetry, at 0 K and without vibrations, dispersion or spin–orbit coupling. It started on that site and was rattled and relaxed, and no other site was searched. PBEsol relaxed the atoms to 0.005 eV/Å without strain, and to 0.01 at each strain of the series. r²SCAN and RPBE each moved the atoms again, without strain. Each method has its own lattice and elastic constants, and its cutoff's middle is 390 eV in PBEsol, 570 eV in r²SCAN and 390 eV in RPBE. Each relaxed cell was searched for lower electronic states of that symmetry. A strained one starts from the unstrained structure and magnetic order, so another form may come lower under strain. Dipoles come from the stress less the perfect supercell's, averaged over the defect's own symmetry.", "known_error": "On about 4×4×4 k-points the main method (PBEsol, or RPBE in Fe, Co and Ni) missed 63 measured volumes of solutes and vacancies in elemental metals by just over 25% of their mean size on average, with every clear sign right, which narrowly fails a mark that was set beforehand. It was worst in iron and for both vacancies that were checked, whose contractions came out about twice the measured ones. No compound was checked. The series' departures from straight lines depend on the k-mesh, and are unsure.", "definitions": "Strain and stress are positive in tension. The conventional cell's a lies along x and its b in the plane of x and y, and tensors are listed as xx, yy, zz, yz, xz and xy. The elastic dipole is minus the formation energy's slope in the strain, with the atoms' chemical potentials fixed. The relaxation volume is that energy's slope in the pressure, where 1 Å³ is 6.24 meV/GPa. It's the crystal's change of volume at a fixed number of sites. An atom's listed neighbours are only its nearest, and may leave out bonds that are over about a tenth longer. Under biaxial strain the crystal is a film on the named plane with a free face, and under uniaxial stress a bar along the named direction with free sides, both by linear elasticity.", "notes": ["In this host the slopes under biaxial strain or uniaxial stress depend on the k-mesh, and are rough. In four repeats on a finer k-mesh in this host, a slope under biaxial strain or uniaxial stress moved by 12 to 43% of its record's largest."], "host_crystal": {"space_group": "Pnma", "a_b_c_Å": {"PBEsol": [5.099, 3.359, 5.511], "r²SCAN": [5.111, 3.345, 5.568], "RPBE": [5.213, 3.378, 5.667]}, "volume_per_atom_Å3": {"PBEsol": 11.8, "r²SCAN": 11.9, "RPBE": 12.48}, "bulk_modulus_GPa": {"PBEsol": 182, "r²SCAN": 179, "RPBE": 156}, "elastic_constants_in_PBEsol_GPa": {"C11": 294, "C12": 178, "C13": 100, "C22": 244, "C23": 165, "C33": 246, "C44": 119, "C55": 142, "C66": 141}}, "structure_in_PBEsol": {"point_group_within_0.04_Å": "m", "in_words": "One P has 6 Ni at 2.20 to 2.35 Å, and lies on a site of Si, which in the perfect crystal has 6 neighbours at a mean 2.33 Å.", "nearest_atoms_Å": ["P 0.00 0.00 0.00", "Ni 1.65 0.00 -1.46", "Ni -0.95 -1.62 1.26", "Ni -0.95 1.62 1.26", "Ni -0.87 0.00 -2.14", "Ni 1.56 1.65 0.59", "Ni 1.56 -1.65 0.59"]}, "Bader_charges_and_volumes_in_PBEsol": "P -0.23 e and 13.5 Å³; the perfect host's Ni -0.57 e and 12.2 Å³; the perfect host's Si +0.57 e and 11.4 Å³", "elastic_dipole_eV": {"PBEsol": [-0.1, -0.2, -0.7, 0.0, 0.1, 0.0], "r²SCAN": [0.2, 0.3, -0.5, 0.0, 0.1, 0.0], "RPBE": [0.0, 0.3, -0.7, 0.0, 0.1, 0.0]}, "relaxation_volume_Å3": {"PBEsol": -0.4, "r²SCAN": -0.1, "RPBE": -0.2}, "slopes_of_the_formation_energy": {"meV_per_%_of_biaxial_strain": {"(0 0 1)": {"PBEsol": -4, "r²SCAN": -9, "RPBE": -10}}, "meV_per_%_of_strain_under_uniaxial_stress": {"[1 0 0]": {"PBEsol": 1, "r²SCAN": 1, "RPBE": 3}}}, "agreement_of_the_methods": "Each of the defect's volumes and slopes has 3 methods. Of the 1 that aren't close to zero, they agree on every sign, and their range is a median 55% of the largest size.", "series_in_PBEsol": {"hydrostatic_pressure": {"volume_change_%": [-1.5, 0.0, 1.5], "pressure_GPa": [2.82, 0.0, -2.63], "defect": {"change_in_formation_energy_meV": [-6, 0, 6], "mean_distance_from_P_to_its_6_nearest_Ni_Å": [2.28, 2.29, 2.3]}}, "biaxial_strain_on_(0 0 1)": {"strain_%": [-2.0, -1.0, 0.0, 1.0, 2.0], "stress_GPa": [-6.68, -3.2, 0.0, 2.91, 5.59], "volume_change_per_unit_strain": 0.92, "defect": {"change_in_formation_energy_meV": [2, 3, 0, -3, 2], "mean_distance_from_P_to_its_6_nearest_Ni_Å": [2.277, 2.283, 2.29, 2.297, 2.303]}}, "uniaxial_stress_along_[1 0 0]": {"strain_%": [-1.0, 0.0, 1.0], "stress_GPa": [-1.74, 0.0, 1.46], "volume_change_per_unit_strain": 0.32, "defect": {"change_in_formation_energy_meV": [0, 0, 0], "mean_distance_from_P_to_its_6_nearest_Ni_Å": [2.289, 2.29, 2.291]}}}, "run_times": ["PBEsol relaxation, in the DFT code (96 atoms): 14 s on 32 vCPUs (AMD EPYC).", "PBEsol relaxation and search for lower states of the perfect supercell, in the DFT code (96 atoms): 40 s on 32 vCPUs (AMD EPYC).", "PBEsol relaxation and search for lower states, in the DFT code (96 atoms): 115 s on 32 vCPUs (AMD EPYC).", "PBEsol relaxations and searches for lower states under strain of the perfect supercell, in the DFT code, 3 runs (96 atoms): 86 to 167 s each on 32 vCPUs (AMD EPYC).", "PBEsol relaxations and searches for lower states under strain, in the DFT code, 3 runs (96 atoms): 213 to 468 s each on 32 vCPUs (AMD EPYC).", "r²SCAN relaxation and search for lower states of the perfect supercell, in the DFT code (96 atoms): 93 s on 32 vCPUs (AMD EPYC).", "r²SCAN relaxation and search for lower states, in the DFT code (96 atoms): 359 s on 32 vCPUs (AMD EPYC).", "RPBE relaxation and search for lower states of the perfect supercell, in the DFT code (96 atoms): 44 s on 32 vCPUs (AMD EPYC).", "RPBE relaxation and search for lower states, in the DFT code (96 atoms): 148 s on 32 vCPUs (AMD EPYC)."]}